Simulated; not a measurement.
{"formula": "C17H15NNiO5S", "space_group": "P-1", "property": "Bader charges", "method": {"name": "r²SCAN+rVV10, with Bader's analysis of the density", "program": "our DFT code", "known_error": "In our tests on over 100 crystals, our DFT code's and VASP's mean charges of an element differed by 0.01 e in the median, and by about 0.3 e at most, in perchlorates, where our DFT code's match a calculation with all the electrons."}, "notes": ["Sites are numbered by element in the order of the structure's list, and are given only where an element's atoms differ by 0.05 e or more.", "A Bader charge is not an oxidation state: in a salt it's usually smaller, and in an alloy it also counts how the atoms share the space.", "Our own script averages the atoms' charges, and gives any maximum of the density on a bond between two like atoms of a non-metal or metalloid to those atoms.", "The remaining notes are on the crystal's structure and ground state.", "Without a U, the gap in r²SCAN+rVV10 of a compound with moments on an open d shell can be several times too narrow.", "r²SCAN+rVV10 can choose the wrong magnetic order, or give one to a crystal that really has none."], "values": {"mean_charges_e": {"N": -1.32, "H": 0.07, "Ni": 1.28, "C": 0.29, "O": -1.22, "S": 0.19}, "charges_of_unlike_sites_e": {"H1": 0.12, "H2": 0.08, "H3": 0.05, "H4": 0.06, "H5": 0.05, "H6": 0.03, "H7": 0.08, "H8": 0.06, "H9": 0.09, "H10": 0.08, "H11": 0.06, "H12": 0.06, "H13": 0.07, "H14": 0.09, "H15": 0.05, "C1": -0.01, "C2": 1.49, "C3": -0.18, "C4": -0.02, "C5": 0.32, "C6": -0.02, "C7": -0.16, "C8": -0.02, "C9": -0.02, "C10": 0.34, "C11": -0.05, "C12": -0.03, "C13": 1.68, "C14": -0.02, "C15": 1.71, "C16": -0.03, "C17": -0.02}, "mean_basin_volumes_Å3": {"N": 11.3, "H": 6.5, "Ni": 9.0, "C": 9.8, "O": 15.3, "S": 23.4}}, "structure": {"cell": {"a": 8.46, "b": 9.79, "c": 10.606, "alpha": 72.25, "beta": 82.23, "gamma": 72.42}, "sites": [["N", "2i", 0.089, 0.1809, 0.3843], ["H", "2i", 0.0294, 0.6233, 0.5689], ["H", "2i", 0.0458, 0.9566, 0.6365], ["H", "2i", 0.0235, 0.6524, 0.8583], ["H", "2i", 0.0726, 0.9699, 0.905], ["H", "2i", 0.1215, 0.2321, 0.9687], ["H", "2i", 0.111, 0.0708, 0.2383], ["H", "2i", 0.1678, 0.9528, 0.3992], ["H", "2i", 0.2363, 0.2841, 0.444], ["H", "2i", 0.3056, 0.4777, 0.8898], ["H", "2i", 0.3182, 0.7761, 1.0077], ["H", "2i", 0.3184, 0.0878, 0.472], ["H", "2i", 0.3247, 0.209, 0.3095], ["H", "2i", 0.373, 0.9514, 0.222], ["H", "2i", 0.4363, 0.4166, 0.1063], ["H", "2i", 0.4012, 0.1852, 0.0549], ["Ni", "2i", 0.3814, 0.582, 0.5472], ["C", "2i", -0.0019, 0.3076, 0.9525], ["C", "2i", 0.0481, 0.7161, 0.5964], ["C", "2i", 0.0749, 0.662, 0.1675], ["C", "2i", 0.0845, 0.6271, 0.9495], ["C", "2i", 0.0802, 0.0539, 0.3445], ["C", "2i", 0.1947, 0.9878, 0.88], ["C", "2i", 0.2094, 0.1216, 0.7894], ["C", "2i", 0.2345, 0.5595, 0.1875], ["C", "2i", 0.2417, 0.5267, -0.0319], ["C", "2i", 0.2516, 0.1913, 0.4031], ["C", "2i", 0.3136, 0.493, 0.0874], ["C", "2i", 0.3331, 0.8781, 0.9368], ["C", "2i", 0.3293, 0.5256, 0.3065], ["C", "2i", 0.3678, 0.1424, 0.7519], ["C", "2i", 0.4017, 0.2795, 0.6557], ["C", "2i", 0.4899, 0.8996, 0.9007], ["C", "2i", 0.5063, 0.0297, 0.8079], ["O", "2i", 0.19, 0.7237, 0.608], ["O", "2i", 0.258, 0.5845, 0.3979], ["O", "2i", 0.31, 0.4054, 0.6626], ["O", "2i", 0.4733, 0.7428, 0.4233], ["O", "2i", 0.4761, 0.442, 0.3092], ["S", "2i", 0.0274, 0.2484, 0.7106]], "relaxed_in": "r²SCAN+rVV10", "starting_structure": "a measured one from the Crystallography Open Database"}, "ground_state": {"method": "r²SCAN+rVV10", "program": "our DFT code", "energy_above_hull_meV_per_atom": 205, "magnetic_order": "antiferromagnetic"}, "notes_on_the_results": {"notes": ["The basins leave out 4% of the cell, where the density is under 0.001 electrons per bohr³.", "The remaining notes are on the crystal's structure and ground state.", "Its volume ends 8% smaller and its cell's b ends 7% shorter than in the measured structure from which it began. The calculation leaves out thermal and zero-point expansion."]}, "run_times": {"this_property": ["Our DFT code, r²SCAN+rVV10 single point with Bader charges (80 atoms, 60 k-points, spin-polarised): 6.4 min on 16 vCPUs (AMD EPYC)."]}}